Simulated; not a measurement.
{"formula": "CdSnP2", "space_group": "I-42d", "property": "the gap in a hybrid whose exact exchange follows the crystal's screening at every distance", "method": {"name": "a range-separated dielectric-dependent hybrid, starting from the crystal as relaxed in r²SCAN+rVV10", "program": "dft", "run_in": "DD-RSH-CAM with spin–orbit coupling", "in_general": "DD-RSH-CAM (Chen et al., 2018, Phys. Rev. Materials 2, 073803) has full exact exchange at short range, and at long range a share 1/ε∞, by r²SCAN. Elements beyond Ni bring spin–orbit coupling, except beside some lanthanides. Zero-point motion is omitted. On 37 semiconductors without O or Cu, at measured cells, its mean error was 0.16 eV, and plain HSE06's 0.22. Many oxides' gaps are 0.5 to 1 eV too wide. The DFT code gives the permittivity, the screening and the levels. Our own scripts fit the range, and find the band edges, taking levels between the k-mesh's points from a like hybrid of shorter range."}, "values": {"band_gap_by_DD-RSH-CAM_in_eV": 1.21, "excess_of_the_least_direct_gap_over_the_band_gap_by_DD-RSH-CAM_in_eV": 0, "electronic_permittivity_by_r²SCAN": 10.62, "inverse_range_of_the_screening_in_Å⁻¹": 1.2}, "structure": {"cell": {"a": 5.911, "c": 11.551}, "sites": [["Cd", "4a", 0, 0, 0], ["Sn", "4b", 0, 0, 0.5], ["P", "8d", 0.2571, 0.25, 0.125]], "relaxed_in": "r²SCAN+rVV10", "starting_structure": "a calculated one from the Materials Project"}, "notes_on_the_results": {"notes": ["The DFT code calculated the crystal as relaxed in r²SCAN+rVV10, with no atom moved, and made its orbitals self-consistent in the dielectric-dependent hybrid DD-RSH-CAM. Here its share of exact exchange falls from 100% at short range to 9.4% at long range, and the rest is PBE's. The share is half way down when two electrons are 0.40 Å apart.", "The share at long range is the inverse of the electronic permittivity, which by perturbation theory in r²SCAN is 10.6, the mean of the principal values 10.5, 10.5 and 10.8.", "The inverse range, μ = 1.20 Å⁻¹, is fitted to the screening, as calculated at 818 wavevectors in the random-phase approximation on r²SCAN's bands.", "Band gap in DD-RSH-CAM, with spin–orbit coupling: 1.21 eV, direct, at Γ. Without the coupling the band gap is 1.22 eV."]}, "run_times": {"this_calculation": ["r²SCAN DFPT permittivity and Born charges with their ground state, 2 runs (8 atoms): 2.6 min (147 k-points, 256-point k-mesh for the field's response in a reduced basis) and 11 min (432 k-points, 1,512-point non-uniform k-mesh for the field's response in a reduced basis) on 16 vCPUs (Intel Xeon).", "RPA@r²SCAN dielectric matrix at one q-point with its ground state (8 atoms, 4 k-points, 842 empty bands, 150 eV screening cutoff): 12 s on 16 vCPUs (AMD EPYC).", "DD-RSH-CAM single point (8 atoms, 75 k-points): 26 s on 16 vCPUs (AMD EPYC).", "r²SCAN+SOC single point with band energies (8 atoms, 75 k-points, with a search for the band edges over many further k-points): 22 s on 16 vCPUs (AMD EPYC).", "DD-RSH-CAM+SOC single point (8 atoms, 75 k-points): 4.7 min on 16 vCPUs (AMD EPYC).", "Together these used 5.3 vCPU-hours."]}}